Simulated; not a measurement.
{"formula": "C2H12N6O8S2Zn", "space_group": "I-42d", "property": "second-order optical susceptibility", "method": {"name": "r²SCAN perturbation theory to third order, for the electrons at low frequency with the ions held, on the structure from r²SCAN+rVV10", "program": "The DFT code, with our own scripts for the figures over directions", "known_error": "In our tests on 17 crystals with gaps over 1.5 eV in r²SCAN, a main entry was typically 15% from the one measured with infrared light and at worst 3 times it, in NaNO₂, and small entries were far rougher."}, "notes": ["The response has local fields but no excitons, and keeps r²SCAN's own gap, which is about 5.5 eV on its k-mesh, though a mesh can miss the band edges.", "d is half of χ⁽²⁾, in Voigt's notation with x, y and z along a, b and c. Symmetry, and Kleinman's at low frequency, gives the entries that aren't listed, and all change sign in the inverted crystal.", "A powder's d is Kurtz and Perry's root mean square over orientations, which ignores phase matching. The largest d is a size, without its sign.", "Miller's ratio is the powder's d over the cube of the mean linear susceptibility.", "The groups that contain hydrogen are held in one orientation here. In a real crystal such groups often turn or are disordered, which can average their share of the effect away.", "r²SCAN can make the gap of an oxide of Zn far too narrow and the electrons' response too large, as in our tests it made ZnO's d₃₃ three times what Zu et al. (arXiv:2304.14532) measured.", "The remaining notes are on the crystal's structure and ground state.", "The gap in r²SCAN+rVV10 is typically 20 to 30% too narrow, by our tests."], "caution": "Some of these results are doubtful; see the notes after them.", "structure": {"cell": {"a": 9.433, "c": 14.039}, "sites": [["Zn", "4a", 0, 0, 0], ["C", "8d", 0.4871, 0.25, 0.125], ["O", "16e", 0.076, 0.6671, 0.1883], ["O", "16e", 0.1101, 0.1525, 0.1808], ["N", "8d", 0.628, 0.25, 0.125], ["N", "16e", 0.0829, 0.1781, 0.6916], ["H", "16e", 0.0285, 0.1356, 0.7467], ["H", "16e", 0.1897, 0.1802, 0.6937], ["H", "16e", 0.1821, 0.696, 0.5748], ["S", "8d", 0.0226, 0.25, 0.125]], "relaxed_in": "r²SCAN+rVV10", "starting_structure": "a calculated one from the Materials Project"}, "values": {"powder_d_pm_per_V": 0.67, "largest_d_with_pump_and_harmonic_polarised_alike_pm_per_V": 0.92, "light_polarised_for_that_d": "at θ = 55° from z and φ = 45° from x", "d_pm_per_V": {"d14": -0.79}, "refractive_indices_for_light_polarised": {"across c": 1.533, "along c": 1.537}, "miller_ratio_pm_per_V": 0.27}, "ground_state": {"method": "r²SCAN+rVV10", "program": "dft", "energy_above_hull_meV_per_atom": 42, "magnetic_order": "none"}, "notes_on_the_results": {"notes": ["A vibration at Γ is imaginary, at 69i cm⁻¹, so in r²SCAN+rVV10 the crystal would distort, unless zero-point motion or heat holds it. The values are for the structure as it stands."]}, "run_times": {"this_property": ["r²SCAN DFPT Raman tensors and χ⁽²⁾ with their ground state (62 atoms, 2×2×2 k-mesh, further k-points of its own for the field's response): 2.4 min on 16 vCPUs (Intel Xeon)."]}}